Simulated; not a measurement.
{"formula": "GaMoO3", "space_group": "C2/c", "property": "relaxed structure and formation energy", "method": {"name": "r²SCAN+U (U = 2.7 eV on Mo)", "program": "our DFT code", "known_error": "On oxides and halides with a U in our tests, it missed measured formation enthalpies by 0.03 eV per atom and volumes by 1% on average. Its competing phases and elements may have used any of our builds. Put on one zero, their energies agreed within 0.13 meV per atom in nine of ten, but about one magnetic run in fifty ended in another state."}, "notes": ["The hull is built from a list of measured and predicted phases of these elements, in the same method. Most of those were relaxed by a learned potential and then loosely by DFT, which in a few left the potential's cell as it was.", "The energies of the metals with a U, and of O₂, F₂ and Cl₂, each have a shift that is fitted to measured formation enthalpies.", "A label such as Mo1 counts that element's sites, in the structure's order.", "The formation energy is relative to α-Ga, Mo's fitted energy and O₂'s fitted energy.", "In r²SCAN+U, our DFT code puts Mo₂O₃, of which our lists have no measured sample, 0.2 eV per Mo below a mixture of Mo and MoO₂, with the metal at its fitted energy. VASP, whose U acts on other orbitals, puts it 0.1 eV above. So the energy of a reaction in which trivalent Mo changes its valence is unsure by a few tenths of an eV per Mo, which can bear on the energy above the hull.", "Its gap is called direct or indirect in the zone of the magnetic cell, which is twice as large as the crystal's primitive cell and folds its bands.", "The gap in r²SCAN+U may be too narrow, but a U on Mo or W can also open a gap in a crystal that is really a metal.", "r²SCAN+U can choose the wrong magnetic order, or give one to a crystal that really has none."], "caution": "Some of these results are doubtful; see the notes after them.", "structure": {"cell": {"a": 10.967, "b": 9.061, "c": 5.73, "beta": 114.02}, "sites": [["Ga", "8f", 0.2029, 0.0814, 0.1859], ["Mo", "4e", 0, 0.4068, 0.25], ["Mo", "4e", 0, 0.7631, 0.25], ["O", "8f", 0.1081, 0.2515, 0.1519], ["O", "8f", 0.1114, 0.4129, 0.6647], ["O", "8f", 0.1476, 0.0665, 0.8333]], "relaxed_in": "r²SCAN+U (U = 2.7 eV on Mo)", "before_relaxation": {"source": "a calculated one from the Alexandria database", "space_group": "C2/c", "cell": {"a": 10.992, "b": 9.305, "c": 5.84, "beta": 113.49}, "sites": [["Ga", "8f", 0.2046, 0.0817, 0.1881], ["Mo", "4e", 0, 0.4039, 0.25], ["Mo", "4e", 0, 0.7691, 0.25], ["O", "8f", 0.1085, 0.2491, 0.148], ["O", "8f", 0.1079, 0.4119, 0.6639], ["O", "8f", 0.1494, 0.062, 0.8397]]}}, "values": {"formation_energy_eV_per_atom": -1.967, "energy_above_hull_meV_per_atom": 92, "band_gap_eV": 2.21, "gap_is_direct": false, "least_direct_gap_eV": 2.34, "density_g_per_cm3": 5.46, "volume_Å3_per_atom": 13.0, "magnetic_order": "antiferromagnetic", "kind_of_order_is_decided_in_this_method": true, "net_moment_μB_per_formula_unit": 0.0, "dimensions_of_bonding": 3, "is_polar": false, "nearest_neighbours_Å": {"Ga–O": 1.82, "Mo–O": 2.06}, "neighbours": {"Ga": "4 O (2 at 1.82 and 2 at 1.86 Å) [GaO₄ tetrahedron, angles 91 to 120°]", "Mo1": "6 O (2 at 2.06, 2 at 2.19 and 2 at 2.21 Å) [MoO₆ octahedron, angles 81 to 101°]", "Mo2": "6 O (2 at 2.12, 2 at 2.15 and 2 at 2.18 Å)", "O1": "1 Ga at 1.82 Å and 2 Mo at 2.06 and 2.12 Å", "O2": "1 Ga at 1.86 Å and 3 Mo (1 at 2.18, 1 at 2.19 and 1 at 2.21 Å)", "O3": "2 Ga at 1.82 and 1.86 Å (122° apart) and 1 Mo at 2.15 Å"}, "shortest_distances_of_other_pairs_Å": {"Ga–Mo": 2.94, "Ga–Ga": 3.22, "Mo–Mo": 3.23}, "lowest_mixture_of_other_formulas": [{"formula": "Ga2O3", "space_group": "C2/m", "share_of_atoms": 0.5, "formation_energy_eV_per_atom": -2.176, "structure_is_from": "the Materials Project"}, {"formula": "Mo2O3", "space_group": "R-3c", "share_of_atoms": 0.5, "formation_energy_eV_per_atom": -1.926, "structure_is_by_analogy": true}], "energy_above_that_mixture_meV_per_atom": 84}, "notes_on_the_results": {"notes": ["DFT reaches this structure both by itself and after a learned potential has taken the relaxation's first steps. No distortion of lower symmetry was looked for, except any that an order of spins or orbitals brings, so the crystal may be unstable against one.", "Through its 4 O, Ga shares an edge with 1 Mo, and corners with 2 Ga (Ga–O–Ga 122°) and 5 Mo. Through its 6 O, Mo1 shares edges with 5 Mo, and corners with 6 Ga. Through its 6 O, Mo2 shares edges with 2 Ga and 3 Mo, and corners with 4 Ga.", "The crystal lies 92 meV per atom above another structure of this formula, one from our own calculations in space group C2/m. That structure has a formation energy of −2.059 eV per atom and 12.0 Å³ per atom, and is listed with 10 atoms in its primitive cell. On its own mesh of k-points, that structure's gap is 2.5 eV in r²SCAN+U (a full calculation may find another magnetic order, and a gap that differs by about 1 eV).", "In its magnetic order, a distortion strains the crystal by up to 0.8% and shifts atoms by up to 0.03 Å, which is averaged out in the structure that is given.", "Occupations of the d shells' natural orbitals, out of 1 for each spin, with U = 2.7 eV on Mo: Mo1, majority 0.99, 0.98 × 2, 0.29, 0.27 and minority 0.25, 0.24, 0.12, 0.09, 0.08; Mo2, majority 0.99, 0.98 × 2, 0.30, 0.26 and minority 0.25, 0.22, 0.10 × 3.", "A U works against bonds between atoms of Mo or W, and favours moments in their place. In our tests the U stretched the Mo–Mo pairs of four halides 0.6 to 0.7 Å beyond their measured lengths, which r²SCAN alone missed by 0.2 to 0.3. It stretched two other crystals' by 0.2, and left several as they were. In this crystal, atoms of Mo or W have moments, and their polyhedra share edges or faces. Not all such neighbours really bond. But if these do, their moments, their couplings and the gap may be false, and a form with shorter bonds may be more stable. An oxide may also seem much more stable than it is: of 36 with such moments, the U lowered the energy above the hull in 28, and by over 100 meV per atom in 11."]}, "run_times": {"relaxation_and_ground_state": ["The learned potential PET-MAD, first guess at the structure, which DFT may not use (20 atoms): 13 s on 4 vCPUs (Intel Xeon).", "Our DFT code, r²SCAN+U single point, 3 runs (20 atoms, 36 k-points): from 18 s (light settings) to 3.2 min (spin-polarised) on 4 vCPUs (AMD EPYC), summing to 4.7 min.", "Our DFT code, r²SCAN+U search for the lowest filling of the orbitals (20 atoms, 12 k-points, spin-polarised, light settings): 16 s on 4 vCPUs (AMD EPYC).", "Our DFT code, r²SCAN+U single point, 11 runs (20 atoms, spin-polarised): from 14 s (36 k-points, light settings) to 52 s (36 k-points) on 4 vCPUs, summing to 4.7 min.", "Our DFT code, r²SCAN+U single point, 22 runs (spin-polarised): from 7 s (20 atoms, 60 k-points, light settings) to 30 s (40 atoms, 72 k-points) on 16 vCPUs, summing to 5.5 min.", "Our DFT code, r²SCAN+U relaxation, 6 runs (spin-polarised): from 9 s (20 atoms, 36 k-points, 2 steps) to 74 s (40 atoms, 24 k-points, 6 steps) on 16 vCPUs, summing to 2.9 min.", "Our DFT code, r²SCAN+U single point with band energies, 3 runs (40 atoms, 72 k-points, spin-polarised): from 41 s (bands at 30 k-points) to 85 s (bands at 93 k-points) on 16 vCPUs, summing to 3.0 min.", "Together these used 3.7 vCPU-hours."]}}